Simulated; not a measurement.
{"fragment": "RhH", "formula": "RhH", "face": "MnP-type RhSi(011)", "about": "Part of a network of reactions for the thermal atomic layer deposition of RhSi on itself. The slab was cut from the crystal at rev-vdW-DF2's lattice (a = 5.570, b = 3.107, c = 6.393 Å), and is 7.0 Å thick, with its lowest 50% of atoms held and Si outermost. In rev-vdW-DF2 it had the lowest surface energy of 38 endings of 9 low-index faces that aren't polar, each in its smallest cell, at chemical potentials midway between those of the film's equilibria with its two neighbouring solids. In rev-vdW-DF2's tests of this slab with Cl, CO and an adatom, a finer k-mesh than the energies' moved an energy of adsorption by up to 0.02 eV (1.2%), and more held layers by 0.05 eV (3.8%), where the percentages are of those energies' mean size. The film is taken to be this form of the crystal, though it may grow in another, or be amorphous.", "method": "Plane-wave PAW DFT. rev-vdW-DF2 made the structures and vibrations, from starts that learned potentials proposed, and r²SCAN+rVV10, optB88-vdW and RPBE are single points on those structures. optB88-vdW is close kin to rev-vdW-DF2, so their agreement shows little, and RPBE has no dispersion, so it binds large fragments too weakly. A star marks what is adsorbed. Each fragment is alone in its cell on a clean face, where a film that grows is crowded and rough. Energies are electronic, with no zero-point energy unless they say so. The slab is Rh48Si48, with its lowest 48 atoms held, in a cell of 1.58 nm² by 22.5 Å, with a dipole correction. Its k-mesh is 2×2 shifted for structures and 2×2 shifted for energies, which are extrapolated from a Gaussian smearing of 0.2 eV. Each energy had a search for lower electronic states. rev-vdW-DF2's also tested for a magnet, and the other methods have spin only where it found one. Free molecules and solids were relaxed in rev-vdW-DF2 too, in cells and meshes of their own, and each method has one cutoff for them and the slab. Atoms count as bonded within 1.22 times the sum of their covalent radii plus 0.1 Å, and hollows of different stacking aren't told apart. Wavenumbers are with the slab held still, so by the reduced mass the stretch of a bond to one of its atoms is too low, by up to about half where that atom is much the lighter.", "search": "The learned potential PET-MAD relaxed 32 starts, which were made by docking it at random sites. It then tried 16 changes to the lowest. Another learned potential relaxed 48 more starts. DFT relaxed 4 of the proposed structures.", "known_errors": ["Against 9 binding energies of H, O and small molecules on Ru, Rh and Ir, derived from measurements, the mean absolute error was 0.33 eV (29% of the mean size) in rev-vdW-DF2, 0.49 (43%) in r²SCAN+rVV10, 0.33 (29%) in optB88-vdW and 0.29 (25%) in RPBE. In rev-vdW-DF2, all of them were too strong. RPBE's error is mostly that of NH₃ and two alkanes, which it binds too weakly or not at all. In rev-vdW-DF2, 7 differences between them of over 0.2 eV (0.61 on average) were 25% off, and 100% had the right sign. So rev-vdW-DF2 missed our pass mark (0.2 eV and 25%, with differences under 50% off and 85% right in sign). Trends between faces are barely tested. No measured case had a halogen, a precursor or a large ligand, or was on Mo or a compound.", "In all 26 whole reactions that were checked against tabulated enthalpies (of metal halides, carbonyls and RuO₄), all four methods put the way from the gaseous precursor to the film too far uphill, by a mean 1.6 to 1.9 eV a molecule (47% to 57% of the mean size). Their spread doesn't show this error, and how it's shared among the steps is unknown.", "A random 75 early fragments were searched again, about three times as hard and from another seed. In rev-vdW-DF2 that found a state over 0.1 eV lower (3% of a mean formation energy) in 6 of them, by at most 0.8 eV. The larger ones among them had had about 50 to 65 starts on PET-MAD, where later ones have 112."], "formation_energy_eV": {"reaction": "Rh(solid) + 0.5 H2(g) → RhH*", "rev-vdW-DF2": 0.23, "r²SCAN+rVV10": 0.19, "optB88-vdW": 0.24, "RPBE": 0.24, "range": "0.05 eV, 22% of their mean size (0.05 eV without RPBE)", "signs": "agree"}, "in_rev-vdW-DF2": {"bonded": "Rh to 4 Rh and 2 Si; H to 1 Rh", "bonds_to_the_slab_Å": {"Rh1–Si(s)": [2.23, 2.31], "Rh1–Rh(s)": [2.69, 2.73, 2.83, 2.88], "H2–Rh(s)": [1.95]}, "own_bonds_Å": {"Rh1–H2": 1.69}, "bader_charge_e": -0.79, "bader_charges_e": {"Rh1": -0.61, "H2": -0.18}, "work_function_eV": {"clean": 4.84, "with_it": 4.85}, "d_band_centre_of_the_bonded_atoms_when_clean_eV": -2.06, "largest_move_of_a_slab_atom_Å": 0.28, "wavenumbers_cm-1": "137 171 193 399 656 1532", "poses_and_their_eV_above_it_on_the_structures_mesh": [["Rh to 4 Rh and 2 Si; H to 1 Rh", 0.0], ["Rh to 4 Rh and 2 Si; H to 1 Rh", 0.13], ["Rh to 4 Rh and 2 Si", 0.13], ["Rh to 2 Rh and 2 Si; H to 1 Rh", 0.47]], "structure_Å": "Rh1 0.00 0.00 0.83; H2 0.20 1.62 1.23; Si(s) -0.12 0.02 -1.48; Rh(s) -2.40 -0.29 -0.73; Rh(s) 2.00 1.19 -0.79; Rh(s) -0.66 2.31 -0.38; Rh(s) -0.37 -2.31 -0.57; Si(s) 1.81 -1.16 0.24"}, "run_times": ["a search for a fragment's poses with the learned potential PET-MAD (98 atoms): 158 s on 16 vCPUs (AMD EPYC).", "relaxations with a learned potential, and not DFT (98 atoms): 2 s on one shared H100.", "rev-vdW-DF2 relaxation of a slab, 5 runs (96 to 98 atoms): 34 to 947 s each on 16 vCPUs (AMD EPYC, Intel Xeon).", "rev-vdW-DF2 single point on a slab, with a search for lower electronic states, 3 runs (96 to 98 atoms): 20 to 575 s each on 16 vCPUs (AMD EPYC, Intel Xeon).", "r²SCAN+rVV10 single point on a slab, with a search for lower electronic states, 2 runs (96 to 98 atoms): 98 to 457 s each on 16 vCPUs (AMD EPYC, Intel Xeon).", "optB88-vdW single point on a slab, with a search for lower electronic states, 2 runs (96 to 98 atoms): 34 to 48 s each on 16 vCPUs (AMD EPYC).", "RPBE single point on a slab, with a search for lower electronic states, 2 runs (96 to 98 atoms): 19 to 30 s each on 16 vCPUs (AMD EPYC).", "rev-vdW-DF2 force constants of an adsorbate by finite differences in the DFT code (98 atoms): 187 s on 16 vCPUs (AMD EPYC)."]}